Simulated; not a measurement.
{"formula": "CdZnTe2", "space_group": "P-4m2", "property": "pair of antisites", "of": {"defect": "Cd and Zn on each other's sites", "charge": 0}, "method": {"name": "r²SCAN+rVV10 supercell, relaxed in a fixed cell", "program": "dft", "known_error": "It wasn't checked against measurement; in seven tests a larger cell changed it by up to 0.34 eV, and may change it by more where the two atoms aren't neighbours or leave their sites."}, "notes": ["Two nearby atoms of unlike elements, from among Cd, Te and Zn, were exchanged in a supercell of 64 atoms that repeats every 12.7 Å, and all atoms were relaxed in the fixed cell.", "Only the neutral defect was calculated, though in a crystal with a gap a charged one may cost less.", "The values leave out spin–orbit coupling.", "The remaining notes are on the crystal's structure and ground state.", "The gap in r²SCAN+rVV10 is typically 20 to 30% too narrow, by our tests.", "With spin–orbit coupling a gap in r²SCAN+rVV10 is usually too narrow, so it needn't be nearer the real one than the gap without."], "values": {"energy_to_exchange_two_nearby_atoms_eV": -0.05}, "structure": {"cell": {"a": 4.436, "c": 6.346}, "sites": [["Cd", "1a", 0, 0, 0], ["Zn", "1c", 0.5, 0.5, 0.5], ["Te", "2g", 0, 0.5, 0.2705]], "relaxed_in": "r²SCAN+rVV10", "starting_structure": "an ordered model of a disordered alloy, made by putting other elements into a structure from the Materials Project or the Crystallography Open Database and relaxing it with the learned potential PET-OMat"}, "ground_state": {"method": "r²SCAN+rVV10", "program": "dft", "energy_above_hull_meV_per_atom": 12, "magnetic_order": "none"}, "notes_on_the_results": {"notes": ["The cheapest pair that stays exchanged is Cd–Zn (4.46 Å), whose exchange takes −0.05 eV. Since that is below zero, the crystal is lower with some atoms exchanged than in this order.", "The mean distance to the atoms that were nearest to each site goes from 2.80 to 2.65 Å with Zn on Cd's site (4 Te) and from 2.65 to 2.82 Å with Cd on Zn's site (4 Te).", "The crystal's gap in r²SCAN+rVV10 is 1.38 eV, and the swap leaves no level deep in it, and no free electrons or holes.", "A learned potential (PET-OMat) gave DFT its first guesses, and found no other low minimum by pushing the atoms around this pair, leaving aside any in which it goes back. Also relaxed: Te–Zn (5.17 Å) from its first guess, 5.81 eV higher; Te–Zn (5.17 Å) from a pushed guess, 5.88 eV higher; Te–Zn (5.37 Å) from its first guess, 5.93 eV higher; Te–Zn (5.37 Å) from a pushed guess, 6.00 eV higher. Te–Zn (2.65 Å) doesn't count, since on relaxing one of the two atoms goes back to its own site. A further pair was relaxed only with that potential, which puts Cd–Te (2.80 Å) higher, though it can misrank them.", "The remaining notes are on the crystal's structure and ground state.", "Another structure of this formula, one from the Materials Project in space group I-42d, lies 8 meV per atom below the crystal."]}, "run_times": {"this_property": ["The learned potential PET-OMat, relaxations of a supercell with an antisite pair, 2 runs (64 atoms): 49 s (3 defect positions) and 71 s (2 defect positions) on 16 vCPUs (AMD EPYC).", "r²SCAN+rVV10 relaxation in a fixed cell, 8 runs (64 atoms, 4 k-points): from 41 s (5 steps) to 2.5 min (17 steps) on 16 vCPUs (AMD EPYC), summing to 11 min.", "r²SCAN+rVV10 single point, 4 runs (64 atoms, 4 k-points, spin-polarised): 5 s each on one H100 GPU, summing to 19 s.", "r²SCAN+rVV10 single point, 10 runs (64 atoms): from 42 s (4 k-points, spin-polarised) to 4.3 min (3×3×3 k-mesh) on 16 vCPUs, summing to 18 min.", "r²SCAN+rVV10 single point, 4 runs: from 6 s (4 atoms, 64 k-points) to 3.3 min (64 atoms, 4 k-points, spin-polarised) on 4 vCPUs, summing to 5.8 min.", "Together these used 8.7 vCPU-hours and 19 s of an H100.", "Its runs, timed or not, include those on the perfect crystal."]}}